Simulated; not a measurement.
{"formula": "Ag2InAl2", "space_group": "P4/mbm", "property": "electric field gradients and quadrupole couplings", "method": {"name": "r²SCAN", "program": "dft", "known_error": "In our tests on 74 crystals, 83 quadrupole couplings of various elements lay typically 10% from the measured ones, and within 25% four times in five, though small ones can be far off."}, "notes": ["The gradients are for atoms at rest. Vzz is the tensor's principal value of largest size. A coupling is the size of eQVzz/h, for the isotope's tabulated quadrupole moment Q (Stone, IAEA, INDC(NDS)-0833, 2021).", "Spin–orbit coupling is left out, which can move the gradients at and beside In. In our tests it moved some heavy elements' by next to nothing, and Bi's in Bi₂Se₃ by over half."], "caution": "Some of these results are doubtful; see the notes after them.", "values": {"sites": {"Ag": {"Vzz_1e21_V_per_m2": 6.74, "asymmetry": 0.33}, "In": {"Vzz_1e21_V_per_m2": -15.0, "asymmetry": 0.0, "isotope": "115In", "quadrupole_coupling_size_MHz": 279, "highest_NQR_line_MHz": 46.5}, "Al": {"Vzz_1e21_V_per_m2": 1.39, "asymmetry": 0.74, "Vzz_axis": "at right angles to c", "isotope": "27Al", "quadrupole_coupling_size_MHz": 4.94, "highest_NQR_line_MHz": 1.37}}}, "structure": {"cell": {"a": 8.223, "c": 2.796}, "sites": [["Ag", "4g", 0.1737, 0.6737, 0], ["In", "2b", 0, 0, 0.5], ["Al", "4h", 0.3783, 0.8783, 0.5]], "relaxed_in": "r²SCAN", "starting_structure": "a calculated one from the Alexandria database"}, "ground_state": {"method": "r²SCAN", "program": "dft", "energy_above_hull_meV_per_atom": 112, "magnetic_order": "none"}, "notes_on_the_results": {"notes": ["By Löwdin's projections, Al's p orbital along the axis of Vzz holds 0.77 electrons, and the two across it 0.81 each on average. These counts move charge from anions to cations, so they compare only between sites with like neighbours, and to about 0.03 electron. In our tests an imbalance of under 0.2 electron followed the gradient poorly.", "At Ag and In, a coarser mesh of k-points may change the gradient by up to a quarter, or by 0.04 × 10²¹ V/m² where it is small."]}, "run_times": {"this_property": ["r²SCAN single point with electric field gradients (10 atoms, 1,960 k-points): 18 s on 16 vCPUs (Intel Xeon).", "r²SCAN single point with electric field gradients (10 atoms, 960 k-points): 33 s on 4 vCPUs (Intel Xeon).", "r²SCAN single point (10 atoms, 450 k-points): 27 s on 4 vCPUs (Intel Xeon).", "Together these used 8.8 vCPU-minutes."]}}